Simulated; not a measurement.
{"formula": "Nb9Mo7", "space_group": "Pm-3m", "property": "Bader charges", "method": {"name": "r²SCAN, with Bader's analysis of the density", "program": "our DFT code", "known_error": "In our tests on over 100 crystals, our DFT code's and VASP's mean charges of an element differed by 0.01 e in the median, and by about 0.3 e at most, in perchlorates, where our DFT code's match a calculation with all the electrons."}, "notes": ["Sites are numbered by element in the order of the structure's list, and are given only where an element's atoms differ by 0.05 e or more.", "A Bader charge is not an oxidation state: in a salt it's usually smaller, and in an alloy it also counts how the atoms share the space.", "Our own script averages the atoms' charges, and gives any maximum of the density on a bond between two like atoms of a non-metal or metalloid to those atoms.", "Electrons between the atoms, as in an electride, count as an atom's unless the density has a maximum there."], "structure": {"cell": {"a": 6.457}, "sites": [["Nb", "1a", 0, 0, 0], ["Nb", "8g", 0.2518, 0.2518, 0.2518], ["Mo", "1b", 0.5, 0.5, 0.5], ["Mo", "3c", 0, 0.5, 0.5], ["Mo", "3d", 0.5, 0, 0]], "relaxed_in": "r²SCAN", "starting_structure": "a calculated one from the Open Quantum Materials Database"}, "values": {"mean_charges_e": {"Nb": 0.46, "Mo": -0.59}, "charges_of_unlike_sites_e": {"Nb1": 0.12, "Nb2": 0.5, "Mo1": -0.55, "Mo2": -0.57, "Mo3": -0.64}, "mean_basin_volumes_Å3": {"Nb": 15.5, "Mo": 18.5}}, "ground_state": {"method": "r²SCAN", "program": "our DFT code", "energy_above_hull_meV_per_atom": 11, "magnetic_order": "none"}, "run_times": {"this_property": ["Our DFT code, r²SCAN single point with Bader charges (16 atoms, 500 k-points): 65 s on 4 vCPUs (AMD EPYC)."]}}